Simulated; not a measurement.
{"subject": "InSb with O on 1.56% of the Sb sites (2.3×10²⁰ cm⁻³)", "series": ["Dopants on 1.56% of the Sb sites of InSb (2.3×10²⁰ cm⁻³)", "O on Sb in InSb"], "host": {"name": "InSb", "space_group": "F-43m", "conventional_vectors_ang": {"a": [6.521, 0.0, 0.0], "b": [0.0, 6.521, 0.0], "c": [0.0, 0.0, 6.521]}, "about": "Its lattice was relaxed beforehand in our DFT code, with r²SCAN+rVV10.", "conduction_edge_at": "Γ", "valence_edge_at": "Γ"}, "cell": {"about": "One neutral dopant in a periodic cell with the undoped lattice, so the dopants form an ordered array, all of them substitutional, with no pairs, clusters or compensating defects. It doesn't show whether so much can be dissolved, or how much of it would be active in a real sample. In particular, one neutral dopant can't form a negative DX centre by taking another's electron.", "formula": "In64Sb63O", "nearest_dopants_apart_ang": 18.4, "vectors_ang": [[0.0, 13.041, 13.041], [13.041, 0.0, 13.041], [13.041, 13.041, 0.0]]}, "structure": {"method": "r²SCAN in VASP 6.6.1 (our patched build), on a k-mesh of 3×3×3, through Γ, with our own optimiser. PBEsol first relaxed 6 starts with no symmetry in a cell of 64 atoms: the dopant on its site, with its neighbours moved out or in, with a bond broken in either of two ways, and shaken. r²SCAN then relaxed the lowest few there, each with the symmetry that it nearly had, and the best once more with no symmetry and a bond stretched. The lowest, and up to three others that might be lower at this concentration, were then relaxed in this cell. A form with less symmetry is taken only if it's lower by about 0.03 eV. In r²SCAN, a dopant whose valence differs from the replaced atom's began with a moment, and unless one is given lost it, or was lower without it. A hybrid's own relaxation, which wasn't run, might trap a carrier that this leaves free.", "site": "Sb site, beside 4 In", "point_group": "-43m", "keeps_the_site's_symmetry": true, "dopant's_move_ang": 0.0, "bonds_ang": ["In 2.342", "In 2.342", "In 2.342", "In 2.342"], "the_replaced_atom's_bonds_ang": ["In 2.824", "In 2.824", "In 2.824", "In 2.824"], "atoms_near_the_dopant_ang": ["O 0.000 0.000 0.000", "In 1.352 1.352 -1.352", "In -1.352 -1.352 -1.352", "In 1.352 -1.352 1.352", "In -1.352 1.352 1.352"]}, "lattice_strain": {"method": "r²SCAN in VASP 6.6.1 (our patched build): the doped cell's stress, less the undoped cell's and corrected for the plane waves' cutoff and the forces left on its atoms, over the host's stiffness. This is the strain that would free the cell, to first order, averaged over the dopant's orientations. It includes the free carriers' own effect. The bands below are at the undoped lattice, and the gap's further change is the undoped host's under this strain, in r²SCAN.", "known_error": "Against measured lattices, for 17 dopants in Si, Ge, diamond, GaAs, GaSb and two oxides, the median error in the strain over the dopants' density was 0.25 Å³, or 9%, with every sign right, which passed our check. In those oxides, Nb's in SrTiO₃ was 1% too large, and Sn's in In₂O₃ 37% too small. It has no layered host.", "mean_linear_strain_percent": -0.316, "linear_strain_over_the_dopants'_density_ang3": -14.02, "gap's_further_change_eV": 0.058}, "bands": {"method": "Each method is a self-consistent run in VASP 6.6.1 (our patched build) on the structure above, with a Gaussian smearing of 0.08 eV and no spin–orbit coupling. Our own script unfolds its orbitals by projecting them on the host's Bloch states. A doped cell's band edge is where most of the weight of the host's edge state has gone, so the dopant's own states may lie in the gap beyond it. Where the dopant splits degenerate states, an edge or valley is the mean of those that fold onto one k-point of the cell. Changes are from the same cell with no dopant, and an edge's own shift is against the mean potential at the cores of the host's atoms beyond the dopant's neighbours. A share on an atom is that of the weight within all the atoms' spheres. Carriers count as free where over half of their orbital (or 35%, if that gives a whole number of them) lies on the host's few states nearest the edge, or nearly all on its nearest dozen, and the edge itself holds some. Two filled orbitals that share one such state evenly count as one. The plane waves reach 430 eV, with the PAW files In_d_GW, O_GW and Sb_GW. Levels are from the doped cell's valence edge, and their ranges are over the k-points that were run. The dopant's own are the states with over a quarter of their weight on it, within the energies that were looked at. For these levels, an edge that isn't well defined is taken as the undoped cell's, aligned by the potential at the cores, or, in a cell with no free carriers or partly filled band, as its lowest empty level, if that is higher.", "known_error": "Which of a dopant's carriers are bound, and its own levels, weren't checked against measurements, and one dopant in a cell can't be a mixture of charge states. Mo on 6.25% of In₂O₃'s In sites has no free electrons here in HSE06, though measured Mo-doped films have 2 to 5×10²⁰ cm⁻³. In our tests on F in ZnO and Al in Si, a cutoff of 620 eV with finer grids moved the meta-GGAs' change of gap, Fermi level and mass by at most 1%. For Al in 54 atoms of Si, a finer k-mesh moved HSE06's by 3%, 1% and under 1%. The array's shape matters. For 147 dopants in two shapes of cell, scaled to one concentration, r²SCAN's change of gap differed by a median of 0.012 eV (28% of it), and for one in ten by over 0.04 eV, or more than its own size. ", "r²SCAN, a meta-GGA": {"k_mesh": "3×3×3, through Γ", "spin": "It was started with a moment, and lost it.", "outcome": "It gives no free carriers to the host's bands. The Fermi level lies in a partly filled band of the dopant's own making.", "conduction_edge": {"note": "It isn't well defined, since the dopant spreads its weight over levels that lie well apart.", "split_between": [{"shift_eV": -0.635, "weight_percent": 38}, {"shift_eV": 0.284, "weight_percent": 57}]}, "valence_edge": {"shift_eV": -0.034, "weight_kept_percent": 93, "on_the_dopant_percent": 0.4}, "conduction_band_at_the_level_that_one_electron_for_each_dopant_would_reach": {"slope_over_the_undoped_band's": 0.96, "at_each_pair_of_k_points": [0.97, 0.97, 0.96], "with_only_the_seven_nearest_put_down_to_the_array": 0.96, "with_the_array's_own_slowing": 0.96, "weight_kept_percent": 91, "on_the_dopant_percent": 1.4, "mostly_in_its_shell": "p", "on_the_replaced_atom_when_undoped_percent": 0.7}}, "TASK, a meta-GGA made for band gaps": {"k_mesh": "3×3×3, through Γ", "spin": "It was started with a moment, and lost it.", "outcome": "It gives no free carriers to the host's bands. The Fermi level lies in a partly filled band of the dopant's own making.", "conduction_edge": {"note": "It isn't well defined, since the dopant spreads its weight over levels that lie well apart.", "split_between": [{"shift_eV": -0.676, "weight_percent": 39}, {"shift_eV": 0.317, "weight_percent": 56}]}, "valence_edge": {"shift_eV": -0.036, "weight_kept_percent": 93, "on_the_dopant_percent": 0.4}, "conduction_band_at_the_level_that_one_electron_for_each_dopant_would_reach": {"slope_over_the_undoped_band's": 0.98, "at_each_pair_of_k_points": [0.98, 0.98, 0.97], "with_only_the_seven_nearest_put_down_to_the_array": 0.98, "with_the_array's_own_slowing": 0.98, "weight_kept_percent": 91, "on_the_dopant_percent": 1.9, "mostly_in_its_shell": "p", "on_the_replaced_atom_when_undoped_percent": 0.8}}, "LAK, a meta-GGA made for gaps and bonding": {"k_mesh": "3×3×3, through Γ", "spin": "It was started with a moment, and lost it.", "outcome": "It gives no free carriers to the host's bands. The Fermi level lies in a partly filled band of the dopant's own making.", "conduction_edge": {"note": "It isn't well defined, since the dopant spreads its weight over levels that lie well apart.", "split_between": [{"shift_eV": -0.709, "weight_percent": 33}, {"shift_eV": 0.244, "weight_percent": 61}]}, "valence_edge": {"shift_eV": -0.031, "weight_kept_percent": 93, "on_the_dopant_percent": 0.4}, "conduction_band_at_the_level_that_one_electron_for_each_dopant_would_reach": {"slope_over_the_undoped_band's": 0.96, "at_each_pair_of_k_points": [0.97, 0.97, 0.95], "with_only_the_seven_nearest_put_down_to_the_array": 0.96, "with_the_array's_own_slowing": 0.96, "weight_kept_percent": 87, "on_the_dopant_percent": 1.6, "mostly_in_its_shell": "p", "on_the_replaced_atom_when_undoped_percent": 0.8}, "impurity_bands_in_the_gap": [{"mean_eV": 0.29, "range_eV": [0.0, 0.4], "filled_percent": 50, "on_the_dopant_percent": 4, "on_its_neighbours_percent": 27, "can_hold_electrons": 2}], "energies_looked_at_eV": [-1.0, 2.5]}, "no_result": {"HSE06": "It wasn't run in this cell."}}, "run_times": ["PBEsol relaxation of a doped cell in VASP, 6 runs (64 atoms): 207 to 408 s each on 16 vCPUs (AMD EPYC, Intel Xeon).", "r²SCAN relaxation of a doped cell in VASP, 5 runs (64 to 128 atoms): 1,335 to 9,846 s each on 32 vCPUs (AMD EPYC, Intel Xeon).", "r²SCAN bands of the doped cell in VASP, 2 runs (128 atoms): 10,974 to 28,756 s each on 32 vCPUs (AMD EPYC).", "r²SCAN bands of the undoped cell in VASP (128 atoms): 8,755 s on 32 vCPUs (AMD EPYC).", "TASK bands of the doped cell in VASP (128 atoms): 11,793 s on 32 vCPUs (Intel Xeon).", "TASK bands of the undoped cell in VASP (128 atoms): 7,774 s on 32 vCPUs (AMD EPYC).", "LAK bands of the doped cell in VASP (128 atoms): 28,579 s on 32 vCPUs (AMD EPYC).", "LAK bands of the undoped cell in VASP (128 atoms): 6,237 s on 32 vCPUs (AMD EPYC).", "r²SCAN stress of the doped cell in VASP (128 atoms): 20,007 s on 32 vCPUs (Intel Xeon).", "r²SCAN stress of the undoped cell in VASP (128 atoms): 7,283 s on 32 vCPUs (Intel Xeon)."]}